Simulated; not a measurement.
{"formula": "NaCoNp2S4", "space_group": "Cmcm", "property": "Mössbauer parameters", "of": {"nucleus": "237Np"}, "method": {"name": "r²SCAN", "program": "dft", "known_error": "In our tests its isomer shifts missed 6 measured ones by 6 mm/s on average, of a range of 92."}, "notes": ["The parameters are for atoms at rest. They are calculated with harder PAW data than usual. Velocities are for the γ ray of 59.54 keV. The coupling is eQVzz, for the ground level's tabulated quadrupole moment Q of +3886 mb (Stone, IAEA, INDC(NDS)-0833, 2021).", "The isomer shift is against NpAl₂, from the density at the nucleus by a straight line that is fitted to the measured shifts of 6 sites. So few sites, of which only one is in a metal, make the known error itself unsure. The one of Np(VI) was missed by 16 mm/s when it was left out of the fit. We haven't compared this nucleus's calculated couplings with measured ones.", "Spin–orbit coupling is left out, which can move the gradients at and beside Np. In our tests it moved some heavy elements' by next to nothing, and Bi's in Bi₂Se₃ by over half.", "The gradients are those of the magnetic state, whose order, uneven filling of the orbitals or slight distortion can give a site a gradient or an asymmetry that the structure's symmetry forbids.", "The remaining notes are on the crystal's structure and ground state.", "A partly filled 5f shell has several states in r²SCAN, and a calculation can end in one that is up to 0.1 eV per atom above the lowest, with another gap and another ranking of the magnetic orders.", "The ground state's moments on neptunium are the spins alone, without the orbital moments that spin–orbit coupling brings. The real moments on neptunium, and their order, may be quite different, or they may vanish.", "r²SCAN puts the filled 5f levels of neptunium too high and the empty ones too low, so the real gap may be much wider than r²SCAN's. Spin–orbit coupling, which is left out, splits the 5f bands of neptunium, and may change the band gap markedly.", "r²SCAN can choose the wrong magnetic order, or give one to a crystal that really has none.", "r²SCAN puts the magnetic metals Cr, Fe and Co too low in energy beside many of their compounds, so this crystal's energy above the hull may be too high."], "values": {"sites": {"Np": {"isomer_shift_mm_per_s": 21, "quadrupole_coupling_mm_per_s": null}}}, "structure": {"cell": {"a": 3.966, "b": 13.394, "c": 13.922}, "sites": [["Na", "4c", 0, 0.0963, 0.25], ["Co", "4c", 0, 0.8273, 0.25], ["Np", "8f", 0, 0.365, 0.0639], ["S", "4a", 0, 0, 0], ["S", "4c", 0, 0.4339, 0.25], ["S", "8f", 0, 0.27, 0.6177]], "relaxed_in": "r²SCAN", "starting_structure": "a calculated one from the Alexandria database"}, "ground_state": {"method": "r²SCAN", "program": "dft", "energy_above_hull_meV_per_atom": 85, "magnetic_order": "antiferromagnetic"}, "notes_on_the_results": {"notes": ["At Np the calculation gives a quadrupole coupling eQVzz of −11.33 mm/s, from Vzz = −5.79 along a and η = 0.60, with Vzz in 10²¹ V/m².", "No quadrupole coupling is given as a value, since the f shell may be partly filled, and this calculation can't be relied on for which of its orbitals are filled.", "No hyperfine field is given, since at Np it usually comes mostly from the 5f electrons' orbital moment, which needs spin–orbit coupling."]}, "run_times": {"this_property": ["r²SCAN single point with electric field gradients (32 atoms, 126 k-points, spin-polarised, 800 eV cutoff): 27 min on 32 vCPUs (Intel Xeon)."]}}